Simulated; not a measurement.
{"formula": "La8Co2Ni", "space_group": "Cm", "property": "plasma frequency and Fermi velocity", "method": {"name": "r²SCAN", "program": "The DFT code and BoltzTraP2 26.3.1", "known_error": "In our tests on 28 metals, its plasma frequencies missed the measured ones by 13% in the median and were mostly too high, most of all in the magnets Fe and FeSn, at 1.7 and 2.6 times the measured."}, "notes": ["BoltzTraP2 interpolated the bands from 1370 irreducible k-points. The sums over the Fermi surface are at 300 K, without spin–orbit coupling. The plasma frequency is Drude's, unscreened. All electrons are taken to have one mean free path λ, which isn't calculated. Correlations that make electrons heavier are left out.", "The remaining notes are on the crystal's structure and ground state.", "r²SCAN puts the magnetic metals Cr, Fe and Co too low in energy beside many of their compounds, so one that has been made can seem unstable, most of all where that element is among its competing phases."], "structure": {"cell": {"a": 9.017, "b": 11.434, "c": 6.779, "beta": 109.63}, "sites": [["La", "2a", 0, 0, 0], ["La", "2a", 0.2625, 0, 0.5404], ["La", "4b", 0.128, 0.3192, 0.7448], ["La", "4b", 0.331, 0.3541, 0.3964], ["La", "4b", 0.4218, 0.1477, 0.1107], ["Co", "4b", 0.1341, 0.1904, 0.2779], ["Ni", "2a", 0.6376, 0, -0.0096]], "relaxed_in": "r²SCAN", "starting_structure": "a calculated one from the Alexandria database"}, "values": {"plasma_frequency_eV": 1.64, "rms_fermi_velocity_1e5_m_per_s": 1.77, "resistivity_times_mean_free_path_1e-16_ohm_m2": 35.4, "lowest_plasma_frequency_eV": 1.42, "highest_plasma_frequency_eV": 1.89, "resistivity_times_mean_free_path_along_best_axis_1e-16_ohm_m2": 30.1, "resistivity_times_mean_free_path_along_worst_axis_1e-16_ohm_m2": 42.8}, "ground_state": {"method": "r²SCAN", "program": "dft", "energy_above_hull_meV_per_atom": 106, "magnetic_order": "none"}, "notes_on_the_results": {"notes": ["The plasma frequency is 1.89 eV along b, 1.59 at 17° from [101] and 1.42 along [10−1], with a root mean square of 1.64. On their own k-mesh, these sums have 0.99 states per eV and atom at the Fermi level.", "The resistivity times λ is 30.1 × 10⁻¹⁶ Ω m² along b, 35.5 at 20° from [101] and 42.8 at 3° from [10−1], with a harmonic mean of 35.4."]}, "run_times": {"this_property": ["r²SCAN single point with band energies, 8 runs (11 atoms, 160 k-points): from 20 s (bands at 69 k-points) to 2.0 min (bands at 320 k-points) on 16 vCPUs, summing to 8.6 min.", "BoltzTraP2, band interpolation and Boltzmann transport, 4 runs (11 atoms): from 2 s (8 bands, 69 irreducible k-points) to 8 s (9 bands, 1,370 irreducible k-points) on 4 vCPUs (Intel Xeon), summing to 16 s.", "Together these used 2.3 vCPU-hours."]}}